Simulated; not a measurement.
{"formula": "Li4RuH6", "space_group": "R-3c", "property": "phonon spectrum", "method": {"name": "harmonic phonons by finite displacements in r²SCAN", "program": "The DFT code for the forces and phonopy 4.13 for the interpolation, with our own scripts for the force constants and sums", "known_error": "In our tests of r²SCAN on insulators without moments, the highest optical frequency at Γ, without any longitudinal shift, was typically 1.3% from the measured one (91 crystals) and the entropy at 298 K 1.2% (62), with nine in ten within about 6 and 4%, but one soft polar mode was 30% too low."}, "notes": ["The force constants are from frozen waves at 4 distinct wavevectors, on a superlattice that is at least 11 Å across.", "The LO–TO splitting is from Born charges and ε∞ found by perturbation theory with r²SCAN.", "The sums over the modes are given whether or not the crystal survives to each temperature, and leave out anharmonicity and thermal expansion.", "An instability between the calculated wavevectors could be missed, as could a weak one to a uniform strain.", "The Debye temperature is that of a Debye spectrum with the same mean frequency, and can lie far from the usual one, which rests on the sound waves.", "The dispersion's lines are in the reciprocal axes of the conventional cell, and run from Γ up to the wave that doubles the primitive cell. A point with * is interpolated, which is least sure for the lowest branches, and can make a real mode imaginary. At ζ = 0 the longitudinal modes have their shift for that direction.", "Wavevectors q are in the reciprocal axes of the conventional cell.", "The remaining notes are on the crystal's structure and ground state.", "The gap in r²SCAN is typically 20 to 30% too narrow, by our tests."], "structure": {"cell": {"a": 8.108, "c": 9.894}, "sites": [["Li", "6a", 0, 0, 0.25], ["Li", "18e", 0.3851, 0, 0.25], ["Ru", "6b", 0, 0, 0], ["H", "36f", 0.0414, 0.1886, 0.3999]], "relaxed_in": "r²SCAN", "starting_structure": "a calculated one from the Materials Project"}, "values": {"has_imaginary_modes": false, "highest_frequency_cm-1": 1846, "optical_frequencies_at_gamma_cm-1": [150, 155, 155, 168, 168, 176, 177, 177, 199, 214, 214, 214, 219, 219, 281, 326, 326, 370, 380, 380, 401, 401, 404, 409, 409, 440, 466, 506, 506, 514, 514, 540, 545, 736, 759, 778, 778, 788, 788, 799, 799, 821, 829, 829, 831, 831, 840, 842, 842, 859, 874, 1462, 1472, 1472, 1529, 1531, 1531, 1822, 1822, 1835, 1837, 1837, 1846], "frequencies_at_zone_boundary_cm-1": {"q = (0, 1/2, 1)": [68, 89, 116, 123, 144, 156, 164, 176, 184, 187, 196, 213, 213, 225, 237, 268, 270, 296, 318, 319, 329, 337, 362, 384, 389, 393, 400, 412, 452, 466, 487, 502, 523, 539, 546, 546, 748, 758, 781, 788, 795, 799, 800, 804, 818, 823, 826, 834, 840, 844, 845, 846, 862, 867, 1491, 1495, 1585, 1601, 1645, 1651, 1784, 1795, 1806, 1816, 1835, 1837], "q = (1/2, 0, 1/2)": [90, 90, 114, 114, 132, 132, 169, 169, 180, 180, 194, 194, 210, 210, 243, 243, 280, 280, 329, 329, 355, 355, 381, 381, 397, 397, 412, 412, 458, 458, 504, 504, 517, 517, 553, 553, 749, 749, 782, 782, 790, 790, 810, 810, 818, 818, 832, 832, 836, 836, 840, 840, 867, 867, 1498, 1498, 1508, 1508, 1630, 1630, 1803, 1803, 1830, 1830, 1839, 1839], "q = (0, 0, 3/2)": [123, 123, 130, 130, 130, 130, 193, 193, 193, 193, 218, 218, 218, 218, 231, 231, 283, 283, 316, 316, 316, 316, 364, 364, 391, 391, 391, 391, 468, 468, 514, 514, 514, 514, 543, 543, 760, 760, 790, 790, 790, 790, 811, 811, 811, 811, 839, 839, 839, 839, 840, 840, 864, 864, 1614, 1614, 1616, 1616, 1616, 1616, 1792, 1792, 1792, 1792, 1820, 1820]}, "dispersion_cm-1": {"(ζ, 0, 0)": {"ζ = 0": [0, 0, 0, 150, 155, 159, 168, 168, 176, 177, 199, 202, 214, 214, 214, 219, 281, 285, 326, 326, 370, 380, 380, 401, 401, 404, 409, 440, 465, 465, 506, 506, 514, 514, 540, 545, 736, 759, 778, 778, 788, 789, 799, 799, 821, 829, 829, 831, 831, 840, 842, 843, 859, 874, 1462, 1472, 1498, 1529, 1531, 1617, 1822, 1822, 1835, 1837, 1837, 1846], "ζ = 3/4*": [78, 90, 106, 120, 141, 149, 176, 179, 180, 201, 201, 206, 212, 221, 246, 251, 277, 292, 308, 319, 337, 344, 369, 384, 387, 394, 398, 405, 456, 476, 491, 492, 528, 538, 539, 545, 751, 759, 785, 786, 788, 796, 808, 812, 814, 818, 827, 833, 839, 841, 845, 845, 861, 868, 1525, 1539, 1569, 1573, 1627, 1632, 1793, 1796, 1814, 1818, 1829, 1831], "ζ = 3/2": [68, 89, 116, 123, 144, 156, 164, 176, 184, 187, 196, 213, 213, 225, 237, 268, 270, 296, 318, 319, 329, 337, 362, 384, 389, 393, 400, 412, 452, 466, 487, 502, 523, 539, 546, 546, 748, 758, 781, 788, 795, 799, 800, 804, 818, 823, 826, 834, 840, 844, 845, 846, 862, 867, 1491, 1495, 1585, 1601, 1645, 1651, 1784, 1795, 1806, 1816, 1835, 1837]}, "(ζ, ζ, 0)": {"ζ = 0": [0, 0, 0, 150, 155, 159, 168, 168, 176, 177, 199, 202, 214, 214, 214, 219, 281, 285, 326, 326, 370, 380, 380, 401, 401, 404, 409, 440, 465, 465, 506, 506, 514, 514, 540, 545, 736, 759, 778, 778, 788, 789, 799, 799, 821, 829, 829, 831, 831, 840, 842, 843, 859, 874, 1462, 1472, 1498, 1529, 1531, 1617, 1822, 1822, 1835, 1837, 1837, 1846], "ζ = 1/3*": [56, 85, 115, 121, 148, 148, 153, 180, 182, 187, 194, 205, 208, 219, 239, 257, 273, 307, 316, 318, 345, 347, 371, 386, 387, 403, 405, 407, 452, 472, 492, 503, 520, 536, 540, 546, 751, 751, 781, 785, 791, 795, 801, 812, 816, 823, 825, 833, 836, 843, 843, 846, 865, 865, 1496, 1500, 1552, 1571, 1610, 1636, 1799, 1810, 1814, 1823, 1835, 1837], "ζ = 1/2": [68, 89, 116, 123, 144, 156, 164, 176, 184, 187, 196, 213, 213, 225, 237, 268, 270, 296, 318, 319, 329, 337, 362, 384, 389, 393, 400, 412, 452, 466, 487, 502, 523, 539, 546, 546, 748, 758, 781, 788, 795, 799, 800, 804, 818, 823, 826, 834, 840, 844, 845, 846, 862, 867, 1491, 1495, 1585, 1601, 1645, 1651, 1784, 1795, 1806, 1816, 1835, 1837]}, "(0, 0, ζ)": {"ζ = 0": [0, 0, 0, 150, 155, 155, 168, 168, 176, 177, 177, 214, 214, 214, 219, 219, 281, 285, 326, 326, 377, 380, 380, 401, 401, 404, 409, 409, 440, 465, 506, 506, 514, 514, 545, 578, 736, 759, 778, 778, 788, 788, 799, 799, 821, 829, 829, 831, 831, 840, 842, 842, 859, 874, 1472, 1472, 1529, 1531, 1531, 1595, 1822, 1822, 1835, 1837, 1837, 1846], "ζ = 3/4*": [67, 67, 109, 118, 148, 148, 169, 169, 192, 192, 195, 213, 213, 226, 226, 242, 270, 292, 312, 312, 358, 358, 368, 392, 392, 393, 404, 404, 459, 468, 487, 487, 532, 532, 544, 554, 747, 764, 782, 782, 792, 792, 806, 806, 818, 818, 833, 833, 834, 839, 843, 843, 859, 872, 1522, 1522, 1560, 1582, 1582, 1595, 1805, 1805, 1820, 1820, 1825, 1837], "ζ = 3/2": [123, 123, 130, 130, 130, 130, 193, 193, 193, 193, 218, 218, 218, 218, 231, 231, 283, 283, 316, 316, 316, 316, 364, 364, 391, 391, 391, 391, 468, 468, 514, 514, 514, 514, 543, 543, 760, 760, 790, 790, 790, 790, 811, 811, 811, 811, 839, 839, 839, 839, 840, 840, 864, 864, 1614, 1614, 1616, 1616, 1616, 1616, 1792, 1792, 1792, 1792, 1820, 1820]}}, "density_of_states": {"bin_width_cm-1": 100, "percent_of_modes": [3, 14, 11, 12, 8, 8, 0, 9, 18, 0, 0, 0, 0, 0, 1, 5, 3, 1, 8]}, "mean_frequency_cm-1": 697, "mean_frequency_by_element_cm-1": {"Li": 308, "Ru": 184, "H": 1041}, "debye_temperature_of_the_mean_frequency_K": 1336, "widest_gap_cm-1": 588, "branch_groups": [{"branches": 36, "range_cm-1": [0, 578], "kinetic_energy_percent": {"Li": 66, "H": 18, "Ru": 16}}, {"branches": 2, "range_cm-1": [736, 764], "kinetic_energy_percent": {"H": 99}}, {"branches": 14, "range_cm-1": [778, 846], "kinetic_energy_percent": {"H": 99}}, {"branches": 2, "range_cm-1": [859, 874], "kinetic_energy_percent": {"H": 97}}, {"branches": 6, "range_cm-1": [1462, 1651], "kinetic_energy_percent": {"H": 98}}, {"branches": 6, "range_cm-1": [1784, 1846], "kinetic_energy_percent": {"H": 100}}], "zero_point_energy_meV_per_atom": 129.5, "vibrational_free_energy_meV_per_atom": {"50 K": 129, "100 K": 129, "200 K": 123, "298 K": 113, "600 K": 56, "1000 K": -65}, "vibrational_entropy_J_per_K_mol_atoms": {"50 K": 0.6, "100 K": 2.6, "200 K": 7.5, "298 K": 12.2, "600 K": 23.7, "1000 K": 34.3}, "isochoric_heat_capacity_J_per_K_mol_atoms": {"50 K": 1.5, "100 K": 4.7, "200 K": 9.8, "298 K": 13.4, "600 K": 19.3, "1000 K": 22.2}, "isochoric_specific_heat_at_298_K_J_per_g_K": 1.09, "mean_on_site_force_constant_N_per_m": {"Li": 45, "Ru": 492, "H": 78}, "rms_displacement_along_one_axis_at_298_K_Å": {"Li": 0.153, "Ru": 0.088, "H": 0.171}, "rms_displacement_along_one_axis_at_0_K_Å": {"Li": 0.098, "Ru": 0.038, "H": 0.145}, "rms_displacement_by_axis_at_298_K_Å": {"Li": {"c": 0.157, "perpendicular to c": 0.151}, "Ru": {"c": 0.094, "perpendicular to c": 0.084}, "H": {"c": 0.171, "perpendicular to c": 0.171}}}, "ground_state": {"method": "r²SCAN", "program": "dft", "energy_above_hull_meV_per_atom": 0, "magnetic_order": "none"}, "notes_on_the_results": {"notes": ["The optical frequencies at Γ are without the shift of the longitudinal modes, which takes none above the highest.", "The zone's boundary is listed only where a wave doubles the cell. The softest mode there has 80% of its kinetic energy on Ru and 16% on Li. Li moves furthest."]}, "run_times": {"this_property": ["r²SCAN single point (22 atoms, 128 k-points): 9 s on 4 vCPUs (AMD EPYC).", "r²SCAN single point, 56 runs: from 5 s (22 atoms, 128 k-points) to 16 s (44 atoms, 64 k-points) on 16 vCPUs (AMD EPYC), summing to 10 min.", "r²SCAN DFPT permittivity and Born charges with their ground state (22 atoms, 108 k-points, further k-points of its own for the field's response): 9 s on 16 vCPUs (AMD EPYC).", "phonopy, phonon spectrum and thermal properties from given force constants (22 atoms): 5 s on 4 vCPUs (AMD EPYC).", "phonopy, phonon density of states from given force constants (22 atoms): 3 s on 4 vCPUs (AMD EPYC).", "phonopy, phonon dispersion from given force constants (22 atoms): 2 s on 4 vCPUs (AMD EPYC).", "Together these used 2.9 vCPU-hours."]}}